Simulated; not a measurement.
{"series": "H beside Si on the Ga site of GaN in a stack of Al₂O₃ on GaN(0001), by its depth at interface 1, the Ga face, (0001), of GaN under Al₂O₃", "what_changes": "its depth, and with it the local bonds and strain, which differ from site to site", "about": "These values are gathered from the members' own records, and the series may have further members that aren't given here. A pair of members is compared in the methods that have both. The methods disagree on it if two put it in opposite orders, each by more than any stated margin, and it's otherwise too close to tell if one is within that margin. Signs are counted likewise. A percentage is null where the mean size is within the margin. Agreement between methods doesn't show that they're right.", "quantities": [{"quantity": "the binding energy against the free atoms or radicals, in eV, with the Fermi level at mid-gap in GaN", "methods_and_checks": ["Plane-wave PAW DFT, with waves that fade out about a cutoff of 510 eV and end at 561, the one k-point (¼, ¼, ¼) and 0.01 eV of Gaussian smearing. The meta-GGA r²SCAN and the screened hybrid HSE06 each relaxed all the atoms, at a fixed lattice. The learned potential PET-MAD proposed the forms. Each defect is in its lowest held charge, and a group such as OH is whole unless a note says otherwise. A layer's band edges are calculated apart, in the same functional on a k-mesh, and lined up by the potential at its inner atoms. They are the bulk material's, and lack a thin layer's confinement, though a monolayer's are those of the lone sheet. A crystal's have r²SCAN's shift from spin–orbit coupling, which nothing else has, and a glass's lie in the tails of its bands. Against 10 measured activation energies of H₂'s reaction with dangling bonds and of the H's loss, with zero-point terms, HSE06 was 0.35 eV off on average (16% of their size). That missed our marks, but beat predicting no change between like cases. The others' mean misses were: HISS 0.36 eV (17%), r²SCAN 0.39 eV (18%). At the Si and Ge of a channel, its barriers counted from H₂ in the gas were on average 0.33 eV too low (21%), and its energies to free an H atom 0.48 eV too high (18%). Some of the measured barriers count from H₂ dissolved in the oxide, which could move that first error by 0.1 eV (6%) either way. Those are all in Si, SiGe, SiC or SiO₂, and no other material's, passivant's or step's energy was checked. r²SCAN's anharmonic X–H stretches were on average 2.6% from 12 measured ones, some of them on free surfaces. That failed our check, as it did no better between like cases than predicting no change. Against 10 measured levels of dangling bonds at Si and SiC under SiO₂, HSE06 was 0.58 eV off on average (28% of the gap). That failed our check, as it did no better between like cases than predicting no change. On Si its +1/0 levels were on average 0.31 eV too low (28%), and its 0/−1 levels 0.13 eV too high (12%). On SiC those of a C adatom over a second-layer C, which may not be the measured centre, were 2.01 eV too high (62%). On the hollow site, which was tried afterwards, its +1/0 level was 0.43 eV too low (13%), and its 0/−1 level 0.92 eV too high (28%). Against 46 measured levels of main-group defects in bulk crystals, placed in the middle of such stacks' channels, HSE06 gave a value for 43, and was 0.13 eV off on average (7% of the gap). That missed our marks, but beat predicting no change between like cases. Against 24 measured levels of transition metals placed likewise, HSE06 was 0.18 eV off on average (13% of the gap). That passed our check. Against 9 measured levels in insulators, which are less surely assigned, HSE06 gave a value for 7, and was 0.54 eV off on average (8% of the insulator's calculated gap), mostly too low. That missed our marks, but beat predicting no change between like cases. Against 36 measured valence offsets at insulators, HSE06 was 0.73 eV off on average (36% of their size), mostly too low. That missed our marks, but beat predicting no change between like cases. HSE06's isotropic hyperfine couplings were a median of 22% from 9 measured ones. That missed our marks, but beat predicting no change between like cases. For Al₂O₃ on GaN(0001), the HSE06 barrier for holes from GaN into amorphous Al₂O₃, at its (0001) face, is 0.65 eV (60%) under the median of 5 laboratories' measurements, which span 1.4 eV. For Al₂O₃ on GaN(0001), the HSE06 barrier for holes from GaN into amorphous Al₂O₃, at its (000-1) face, is 0.56 eV (28%) under one laboratory's measurement. For Al₂O₃ on GaN(0001), the HSE06 barrier for electrons from GaN into amorphous Al₂O₃, at its (0001) face, is 0.40 eV (18%) under one laboratory's measurement. On Al₂O₃ on GaN(0001): The disorder of so small a cell leaves a built-in field of about 0.9 V/nm in the film, in HSE06, which shifts its levels with depth. The Al₂O₃ has partly ordered, following the crystal, with its O in five planes, so it is no true glass, though its band edges are taken as the glass's."], "members": [{"member": "at a depth of 0.9 Å (Ga139, which was bonded to three N and one O)", "note": "At mid-gap HSE06 has the charge +1 when bare, and +2 with the passivant. In HSE06's charge +1 the passivant is beyond a covalent bond's length from every atom of the stack. In HSE06's charge +2 and +1 the passivant isn't bonded to Si286, as it is in the rest. A level between the two sorts moves the passivant, which may have a barrier. With the passivant: In charge +2 and 0 the atoms ended in different forms in HSE06 and r²SCAN, so part of their difference is one of structure.", "HSE06": 2.31, "HISS": 2.37, "r²SCAN": 2.2}, {"member": "at a depth of 3.5 Å (Ga110, which was bonded to four N)", "note": "At mid-gap HSE06 has the charge +1 when bare, and +2 with the passivant. In HSE06's charge +2 and +1 the passivant isn't bonded to Si286, as it is in the rest. A level between the two sorts moves the passivant, which may have a barrier.", "HSE06": 1.64, "HISS": 1.64, "r²SCAN": 1.52}, {"member": "at a depth of 6.1 Å (Ga79, which was bonded to four N)", "note": "At mid-gap HSE06 has the charge +1 when bare, and +2 with the passivant. In HSE06's charge +2 and +1 the passivant isn't bonded to Si286, as it is in the rest. A level between the two sorts moves the passivant, which may have a barrier."}]}, {"quantity": "the energy that passivation takes up, in eV, with atoms exchanged with their elements and the Fermi level at mid-gap in GaN", "methods_and_checks": ["Plane-wave PAW DFT, with waves that fade out about a cutoff of 510 eV and end at 561, the one k-point (¼, ¼, ¼) and 0.01 eV of Gaussian smearing. The meta-GGA r²SCAN and the screened hybrid HSE06 each relaxed all the atoms, at a fixed lattice. The learned potential PET-MAD proposed the forms. Each defect is in its lowest held charge, and a group such as OH is whole unless a note says otherwise. A layer's band edges are calculated apart, in the same functional on a k-mesh, and lined up by the potential at its inner atoms. They are the bulk material's, and lack a thin layer's confinement, though a monolayer's are those of the lone sheet. A crystal's have r²SCAN's shift from spin–orbit coupling, which nothing else has, and a glass's lie in the tails of its bands. Against 10 measured activation energies of H₂'s reaction with dangling bonds and of the H's loss, with zero-point terms, HSE06 was 0.35 eV off on average (16% of their size). That missed our marks, but beat predicting no change between like cases. The others' mean misses were: HISS 0.36 eV (17%), r²SCAN 0.39 eV (18%). At the Si and Ge of a channel, its barriers counted from H₂ in the gas were on average 0.33 eV too low (21%), and its energies to free an H atom 0.48 eV too high (18%). Some of the measured barriers count from H₂ dissolved in the oxide, which could move that first error by 0.1 eV (6%) either way. Those are all in Si, SiGe, SiC or SiO₂, and no other material's, passivant's or step's energy was checked. r²SCAN's anharmonic X–H stretches were on average 2.6% from 12 measured ones, some of them on free surfaces. That failed our check, as it did no better between like cases than predicting no change. Against 10 measured levels of dangling bonds at Si and SiC under SiO₂, HSE06 was 0.58 eV off on average (28% of the gap). That failed our check, as it did no better between like cases than predicting no change. On Si its +1/0 levels were on average 0.31 eV too low (28%), and its 0/−1 levels 0.13 eV too high (12%). On SiC those of a C adatom over a second-layer C, which may not be the measured centre, were 2.01 eV too high (62%). On the hollow site, which was tried afterwards, its +1/0 level was 0.43 eV too low (13%), and its 0/−1 level 0.92 eV too high (28%). Against 46 measured levels of main-group defects in bulk crystals, placed in the middle of such stacks' channels, HSE06 gave a value for 43, and was 0.13 eV off on average (7% of the gap). That missed our marks, but beat predicting no change between like cases. Against 24 measured levels of transition metals placed likewise, HSE06 was 0.18 eV off on average (13% of the gap). That passed our check. Against 9 measured levels in insulators, which are less surely assigned, HSE06 gave a value for 7, and was 0.54 eV off on average (8% of the insulator's calculated gap), mostly too low. That missed our marks, but beat predicting no change between like cases. Against 36 measured valence offsets at insulators, HSE06 was 0.73 eV off on average (36% of their size), mostly too low. That missed our marks, but beat predicting no change between like cases. HSE06's isotropic hyperfine couplings were a median of 22% from 9 measured ones. That missed our marks, but beat predicting no change between like cases. For Al₂O₃ on GaN(0001), the HSE06 barrier for holes from GaN into amorphous Al₂O₃, at its (0001) face, is 0.65 eV (60%) under the median of 5 laboratories' measurements, which span 1.4 eV. For Al₂O₃ on GaN(0001), the HSE06 barrier for holes from GaN into amorphous Al₂O₃, at its (000-1) face, is 0.56 eV (28%) under one laboratory's measurement. For Al₂O₃ on GaN(0001), the HSE06 barrier for electrons from GaN into amorphous Al₂O₃, at its (0001) face, is 0.40 eV (18%) under one laboratory's measurement. On Al₂O₃ on GaN(0001): The disorder of so small a cell leaves a built-in field of about 0.9 V/nm in the film, in HSE06, which shifts its levels with depth. The Al₂O₃ has partly ordered, following the crystal, with its O in five planes, so it is no true glass, though its band edges are taken as the glass's."], "members": [{"member": "at a depth of 0.9 Å (Ga139, which was bonded to three N and one O)", "note": "At mid-gap HSE06 has the charge +1 when bare, and +2 with the passivant. In HSE06's charge +1 the passivant is beyond a covalent bond's length from every atom of the stack. In HSE06's charge +2 and +1 the passivant isn't bonded to Si286, as it is in the rest. A level between the two sorts moves the passivant, which may have a barrier. With the passivant: In charge +2 and 0 the atoms ended in different forms in HSE06 and r²SCAN, so part of their difference is one of structure.", "HSE06": -0.05, "HISS": -0.11, "r²SCAN": 0.14}, {"member": "at a depth of 3.5 Å (Ga110, which was bonded to four N)", "note": "At mid-gap HSE06 has the charge +1 when bare, and +2 with the passivant. In HSE06's charge +2 and +1 the passivant isn't bonded to Si286, as it is in the rest. A level between the two sorts moves the passivant, which may have a barrier.", "HSE06": 0.62, "HISS": 0.62, "r²SCAN": 0.82}, {"member": "at a depth of 6.1 Å (Ga79, which was bonded to four N)", "note": "At mid-gap HSE06 has the charge +1 when bare, and +2 with the passivant. In HSE06's charge +2 and +1 the passivant isn't bonded to Si286, as it is in the rest. A level between the two sorts moves the passivant, which may have a barrier.", "HISS": 1.17, "r²SCAN": 1.31}]}, {"quantity": "the level +2/+1 with the passivant, in eV over the valence edge of GaN", "methods_and_checks": ["Plane-wave PAW DFT, with waves that fade out about a cutoff of 510 eV and end at 561, the one k-point (¼, ¼, ¼) and 0.01 eV of Gaussian smearing. The meta-GGA r²SCAN and the screened hybrid HSE06 each relaxed all the atoms, at a fixed lattice. The learned potential PET-MAD proposed the forms. Each defect is in its lowest held charge, and a group such as OH is whole unless a note says otherwise. A layer's band edges are calculated apart, in the same functional on a k-mesh, and lined up by the potential at its inner atoms. They are the bulk material's, and lack a thin layer's confinement, though a monolayer's are those of the lone sheet. A crystal's have r²SCAN's shift from spin–orbit coupling, which nothing else has, and a glass's lie in the tails of its bands. Against 10 measured activation energies of H₂'s reaction with dangling bonds and of the H's loss, with zero-point terms, HSE06 was 0.35 eV off on average (16% of their size). That missed our marks, but beat predicting no change between like cases. The others' mean misses were: HISS 0.36 eV (17%), r²SCAN 0.39 eV (18%). At the Si and Ge of a channel, its barriers counted from H₂ in the gas were on average 0.33 eV too low (21%), and its energies to free an H atom 0.48 eV too high (18%). Some of the measured barriers count from H₂ dissolved in the oxide, which could move that first error by 0.1 eV (6%) either way. Those are all in Si, SiGe, SiC or SiO₂, and no other material's, passivant's or step's energy was checked. r²SCAN's anharmonic X–H stretches were on average 2.6% from 12 measured ones, some of them on free surfaces. That failed our check, as it did no better between like cases than predicting no change. Against 10 measured levels of dangling bonds at Si and SiC under SiO₂, HSE06 was 0.58 eV off on average (28% of the gap). That failed our check, as it did no better between like cases than predicting no change. On Si its +1/0 levels were on average 0.31 eV too low (28%), and its 0/−1 levels 0.13 eV too high (12%). On SiC those of a C adatom over a second-layer C, which may not be the measured centre, were 2.01 eV too high (62%). On the hollow site, which was tried afterwards, its +1/0 level was 0.43 eV too low (13%), and its 0/−1 level 0.92 eV too high (28%). Against 46 measured levels of main-group defects in bulk crystals, placed in the middle of such stacks' channels, HSE06 gave a value for 43, and was 0.13 eV off on average (7% of the gap). That missed our marks, but beat predicting no change between like cases. Against 24 measured levels of transition metals placed likewise, HSE06 was 0.18 eV off on average (13% of the gap). That passed our check. Against 9 measured levels in insulators, which are less surely assigned, HSE06 gave a value for 7, and was 0.54 eV off on average (8% of the insulator's calculated gap), mostly too low. That missed our marks, but beat predicting no change between like cases. Against 36 measured valence offsets at insulators, HSE06 was 0.73 eV off on average (36% of their size), mostly too low. That missed our marks, but beat predicting no change between like cases. HSE06's isotropic hyperfine couplings were a median of 22% from 9 measured ones. That missed our marks, but beat predicting no change between like cases. For Al₂O₃ on GaN(0001), the HSE06 barrier for holes from GaN into amorphous Al₂O₃, at its (0001) face, is 0.65 eV (60%) under the median of 5 laboratories' measurements, which span 1.4 eV. For Al₂O₃ on GaN(0001), the HSE06 barrier for holes from GaN into amorphous Al₂O₃, at its (000-1) face, is 0.56 eV (28%) under one laboratory's measurement. For Al₂O₃ on GaN(0001), the HSE06 barrier for electrons from GaN into amorphous Al₂O₃, at its (0001) face, is 0.40 eV (18%) under one laboratory's measurement. On Al₂O₃ on GaN(0001): The disorder of so small a cell leaves a built-in field of about 0.9 V/nm in the film, in HSE06, which shifts its levels with depth. The Al₂O₃ has partly ordered, following the crystal, with its O in five planes, so it is no true glass, though its band edges are taken as the glass's."], "members": [{"member": "at a depth of 0.9 Å (Ga139, which was bonded to three N and one O)", "note": "In HSE06 these two charges are never the lowest together. In HSE06's charge +1 the passivant is beyond a covalent bond's length from every atom of the stack. In HSE06's charge +2 and +1 the passivant isn't bonded to Si286, as it is in the rest. A level between the two sorts moves the passivant, which may have a barrier. With the passivant: In charge +2 and 0 the atoms ended in different forms in HSE06 and r²SCAN, so part of their difference is one of structure.", "HSE06": 4.25, "HISS": 4.78, "TASK": 3.84, "r²SCAN": 3.51}, {"member": "at a depth of 3.5 Å (Ga110, which was bonded to four N)", "note": "In HSE06 these two charges are never the lowest together. In HSE06's charge +2 and +1 the passivant isn't bonded to Si286, as it is in the rest. A level between the two sorts moves the passivant, which may have a barrier.", "HSE06": 3.83, "HISS": 4.32, "TASK": 3.6, "r²SCAN": 3.15}, {"member": "at a depth of 6.1 Å (Ga79, which was bonded to four N)", "note": "In HSE06 these two charges are never the lowest together. In HSE06's charge +2 and +1 the passivant isn't bonded to Si286, as it is in the rest. A level between the two sorts moves the passivant, which may have a barrier.", "HSE06": 3.46, "HISS": 3.87, "TASK": 3.15, "r²SCAN": 2.78}], "agreement": {"margin": 0.05, "HISS against HSE06": {"on_each_member's_sign": {"agree": 3, "disagree": 0}, "on_each_pair's_order": {"agree": 3, "disagree": 0}, "mean_difference": 0.477, "mean_absolute_difference_as_percent_of_the_mean_size": 12.4, "mean_absolute_difference_in_changes_between_members_as_percent_of_their_mean_size": 15.2}, "TASK against HSE06": {"on_each_member's_sign": {"agree": 3, "disagree": 0}, "on_each_pair's_order": {"agree": 3, "disagree": 0}, "mean_difference": -0.317, "mean_absolute_difference_as_percent_of_the_mean_size": 8.2, "mean_absolute_difference_in_changes_between_members_as_percent_of_their_mean_size": 22.8}, "r²SCAN against HSE06": {"on_each_member's_sign": {"agree": 3, "disagree": 0}, "on_each_pair's_order": {"agree": 3, "disagree": 0}, "mean_difference": -0.7, "mean_absolute_difference_as_percent_of_the_mean_size": 18.2, "mean_absolute_difference_in_changes_between_members_as_percent_of_their_mean_size": 7.6}}}, {"quantity": "the level +2/0 with the passivant, in eV over the valence edge of GaN", "methods_and_checks": ["Plane-wave PAW DFT, with waves that fade out about a cutoff of 510 eV and end at 561, the one k-point (¼, ¼, ¼) and 0.01 eV of Gaussian smearing. The meta-GGA r²SCAN and the screened hybrid HSE06 each relaxed all the atoms, at a fixed lattice. The learned potential PET-MAD proposed the forms. Each defect is in its lowest held charge, and a group such as OH is whole unless a note says otherwise. A layer's band edges are calculated apart, in the same functional on a k-mesh, and lined up by the potential at its inner atoms. They are the bulk material's, and lack a thin layer's confinement, though a monolayer's are those of the lone sheet. A crystal's have r²SCAN's shift from spin–orbit coupling, which nothing else has, and a glass's lie in the tails of its bands. Against 10 measured activation energies of H₂'s reaction with dangling bonds and of the H's loss, with zero-point terms, HSE06 was 0.35 eV off on average (16% of their size). That missed our marks, but beat predicting no change between like cases. The others' mean misses were: HISS 0.36 eV (17%), r²SCAN 0.39 eV (18%). At the Si and Ge of a channel, its barriers counted from H₂ in the gas were on average 0.33 eV too low (21%), and its energies to free an H atom 0.48 eV too high (18%). Some of the measured barriers count from H₂ dissolved in the oxide, which could move that first error by 0.1 eV (6%) either way. Those are all in Si, SiGe, SiC or SiO₂, and no other material's, passivant's or step's energy was checked. r²SCAN's anharmonic X–H stretches were on average 2.6% from 12 measured ones, some of them on free surfaces. That failed our check, as it did no better between like cases than predicting no change. Against 10 measured levels of dangling bonds at Si and SiC under SiO₂, HSE06 was 0.58 eV off on average (28% of the gap). That failed our check, as it did no better between like cases than predicting no change. On Si its +1/0 levels were on average 0.31 eV too low (28%), and its 0/−1 levels 0.13 eV too high (12%). On SiC those of a C adatom over a second-layer C, which may not be the measured centre, were 2.01 eV too high (62%). On the hollow site, which was tried afterwards, its +1/0 level was 0.43 eV too low (13%), and its 0/−1 level 0.92 eV too high (28%). Against 46 measured levels of main-group defects in bulk crystals, placed in the middle of such stacks' channels, HSE06 gave a value for 43, and was 0.13 eV off on average (7% of the gap). That missed our marks, but beat predicting no change between like cases. Against 24 measured levels of transition metals placed likewise, HSE06 was 0.18 eV off on average (13% of the gap). That passed our check. Against 9 measured levels in insulators, which are less surely assigned, HSE06 gave a value for 7, and was 0.54 eV off on average (8% of the insulator's calculated gap), mostly too low. That missed our marks, but beat predicting no change between like cases. Against 36 measured valence offsets at insulators, HSE06 was 0.73 eV off on average (36% of their size), mostly too low. That missed our marks, but beat predicting no change between like cases. HSE06's isotropic hyperfine couplings were a median of 22% from 9 measured ones. That missed our marks, but beat predicting no change between like cases. For Al₂O₃ on GaN(0001), the HSE06 barrier for holes from GaN into amorphous Al₂O₃, at its (0001) face, is 0.65 eV (60%) under the median of 5 laboratories' measurements, which span 1.4 eV. For Al₂O₃ on GaN(0001), the HSE06 barrier for holes from GaN into amorphous Al₂O₃, at its (000-1) face, is 0.56 eV (28%) under one laboratory's measurement. For Al₂O₃ on GaN(0001), the HSE06 barrier for electrons from GaN into amorphous Al₂O₃, at its (0001) face, is 0.40 eV (18%) under one laboratory's measurement. On Al₂O₃ on GaN(0001): The disorder of so small a cell leaves a built-in field of about 0.9 V/nm in the film, in HSE06, which shifts its levels with depth. The Al₂O₃ has partly ordered, following the crystal, with its O in five planes, so it is no true glass, though its band edges are taken as the glass's."], "members": [{"member": "at a depth of 0.9 Å (Ga139, which was bonded to three N and one O)", "note": "In HSE06's charge +1 the passivant is beyond a covalent bond's length from every atom of the stack. In HSE06's charge +2 and +1 the passivant isn't bonded to Si286, as it is in the rest. A level between the two sorts moves the passivant, which may have a barrier. With the passivant: In charge +2 and 0 the atoms ended in different forms in HSE06 and r²SCAN, so part of their difference is one of structure.", "HSE06": 2.66, "HISS": 3.05, "TASK": 2.36, "r²SCAN": 2.07}, {"member": "at a depth of 3.5 Å (Ga110, which was bonded to four N)", "note": "In HSE06's charge +2 and +1 the passivant isn't bonded to Si286, as it is in the rest. A level between the two sorts moves the passivant, which may have a barrier.", "HSE06": 2.61, "HISS": 3.07, "TASK": 2.15, "r²SCAN": 2.0}, {"member": "at a depth of 6.1 Å (Ga79, which was bonded to four N)", "note": "In HSE06's charge +2 and +1 the passivant isn't bonded to Si286, as it is in the rest. A level between the two sorts moves the passivant, which may have a barrier.", "HSE06": 2.43, "HISS": 2.86, "TASK": 1.98, "r²SCAN": 1.83}], "agreement": {"margin": 0.05, "HISS against HSE06": {"on_each_member's_sign": {"agree": 3, "disagree": 0}, "on_each_pair's_order": {"agree": 2, "disagree": 0, "too_close_to_tell": 1}, "mean_difference": 0.427, "mean_absolute_difference_as_percent_of_the_mean_size": 16.6, "mean_absolute_difference_in_changes_between_members_as_percent_of_their_mean_size": 30.4}, "TASK against HSE06": {"on_each_member's_sign": {"agree": 3, "disagree": 0}, "on_each_pair's_order": {"agree": 2, "disagree": 0, "too_close_to_tell": 1}, "mean_difference": -0.403, "mean_absolute_difference_as_percent_of_the_mean_size": 15.7, "mean_absolute_difference_in_changes_between_members_as_percent_of_their_mean_size": 69.6}, "r²SCAN against HSE06": {"on_each_member's_sign": {"agree": 3, "disagree": 0}, "on_each_pair's_order": {"agree": 2, "disagree": 0, "too_close_to_tell": 1}, "mean_difference": -0.6, "mean_absolute_difference_as_percent_of_the_mean_size": 23.4, "mean_absolute_difference_in_changes_between_members_as_percent_of_their_mean_size": 8.7}}}, {"quantity": "the level +1/0 with the passivant, in eV over the valence edge of GaN", "methods_and_checks": ["Plane-wave PAW DFT, with waves that fade out about a cutoff of 510 eV and end at 561, the one k-point (¼, ¼, ¼) and 0.01 eV of Gaussian smearing. The meta-GGA r²SCAN and the screened hybrid HSE06 each relaxed all the atoms, at a fixed lattice. The learned potential PET-MAD proposed the forms. Each defect is in its lowest held charge, and a group such as OH is whole unless a note says otherwise. A layer's band edges are calculated apart, in the same functional on a k-mesh, and lined up by the potential at its inner atoms. They are the bulk material's, and lack a thin layer's confinement, though a monolayer's are those of the lone sheet. A crystal's have r²SCAN's shift from spin–orbit coupling, which nothing else has, and a glass's lie in the tails of its bands. Against 10 measured activation energies of H₂'s reaction with dangling bonds and of the H's loss, with zero-point terms, HSE06 was 0.35 eV off on average (16% of their size). That missed our marks, but beat predicting no change between like cases. The others' mean misses were: HISS 0.36 eV (17%), r²SCAN 0.39 eV (18%). At the Si and Ge of a channel, its barriers counted from H₂ in the gas were on average 0.33 eV too low (21%), and its energies to free an H atom 0.48 eV too high (18%). Some of the measured barriers count from H₂ dissolved in the oxide, which could move that first error by 0.1 eV (6%) either way. Those are all in Si, SiGe, SiC or SiO₂, and no other material's, passivant's or step's energy was checked. r²SCAN's anharmonic X–H stretches were on average 2.6% from 12 measured ones, some of them on free surfaces. That failed our check, as it did no better between like cases than predicting no change. Against 10 measured levels of dangling bonds at Si and SiC under SiO₂, HSE06 was 0.58 eV off on average (28% of the gap). That failed our check, as it did no better between like cases than predicting no change. On Si its +1/0 levels were on average 0.31 eV too low (28%), and its 0/−1 levels 0.13 eV too high (12%). On SiC those of a C adatom over a second-layer C, which may not be the measured centre, were 2.01 eV too high (62%). On the hollow site, which was tried afterwards, its +1/0 level was 0.43 eV too low (13%), and its 0/−1 level 0.92 eV too high (28%). Against 46 measured levels of main-group defects in bulk crystals, placed in the middle of such stacks' channels, HSE06 gave a value for 43, and was 0.13 eV off on average (7% of the gap). That missed our marks, but beat predicting no change between like cases. Against 24 measured levels of transition metals placed likewise, HSE06 was 0.18 eV off on average (13% of the gap). That passed our check. Against 9 measured levels in insulators, which are less surely assigned, HSE06 gave a value for 7, and was 0.54 eV off on average (8% of the insulator's calculated gap), mostly too low. That missed our marks, but beat predicting no change between like cases. Against 36 measured valence offsets at insulators, HSE06 was 0.73 eV off on average (36% of their size), mostly too low. That missed our marks, but beat predicting no change between like cases. HSE06's isotropic hyperfine couplings were a median of 22% from 9 measured ones. That missed our marks, but beat predicting no change between like cases. For Al₂O₃ on GaN(0001), the HSE06 barrier for holes from GaN into amorphous Al₂O₃, at its (0001) face, is 0.65 eV (60%) under the median of 5 laboratories' measurements, which span 1.4 eV. For Al₂O₃ on GaN(0001), the HSE06 barrier for holes from GaN into amorphous Al₂O₃, at its (000-1) face, is 0.56 eV (28%) under one laboratory's measurement. For Al₂O₃ on GaN(0001), the HSE06 barrier for electrons from GaN into amorphous Al₂O₃, at its (0001) face, is 0.40 eV (18%) under one laboratory's measurement. On Al₂O₃ on GaN(0001): The disorder of so small a cell leaves a built-in field of about 0.9 V/nm in the film, in HSE06, which shifts its levels with depth. The Al₂O₃ has partly ordered, following the crystal, with its O in five planes, so it is no true glass, though its band edges are taken as the glass's."], "members": [{"member": "at a depth of 0.9 Å (Ga139, which was bonded to three N and one O)", "note": "In HSE06 these two charges are never the lowest together. In HSE06's charge +1 the passivant is beyond a covalent bond's length from every atom of the stack. In HSE06's charge +2 and +1 the passivant isn't bonded to Si286, as it is in the rest. A level between the two sorts moves the passivant, which may have a barrier. With the passivant: In charge +2 and 0 the atoms ended in different forms in HSE06 and r²SCAN, so part of their difference is one of structure.", "HSE06": 1.08, "HISS": 1.32, "TASK": 0.88, "r²SCAN": 0.64}, {"member": "at a depth of 3.5 Å (Ga110, which was bonded to four N)", "note": "In HSE06 these two charges are never the lowest together. In HSE06's charge +2 and +1 the passivant isn't bonded to Si286, as it is in the rest. A level between the two sorts moves the passivant, which may have a barrier.", "HSE06": 1.39, "HISS": 1.82, "TASK": 0.69, "r²SCAN": 0.86}, {"member": "at a depth of 6.1 Å (Ga79, which was bonded to four N)", "note": "In HSE06 these two charges are never the lowest together. In HSE06's charge +2 and +1 the passivant isn't bonded to Si286, as it is in the rest. A level between the two sorts moves the passivant, which may have a barrier.", "HSE06": 1.39, "HISS": 1.85, "TASK": 0.81, "r²SCAN": 0.88}], "agreement": {"margin": 0.05, "HISS against HSE06": {"on_each_member's_sign": {"agree": 3, "disagree": 0}, "on_each_pair's_order": {"agree": 2, "disagree": 0, "too_close_to_tell": 1}, "mean_difference": 0.377, "mean_absolute_difference_as_percent_of_the_mean_size": 29.3, "mean_absolute_difference_in_changes_between_members_as_percent_of_their_mean_size": 71.0}, "TASK against HSE06": {"on_each_member's_sign": {"agree": 3, "disagree": 0}, "on_each_pair's_order": {"agree": 0, "disagree": 2, "too_close_to_tell": 1}, "mean_difference": -0.493, "mean_absolute_difference_as_percent_of_the_mean_size": 38.3, "mean_absolute_difference_in_changes_between_members_as_percent_of_their_mean_size": 161.3}, "r²SCAN against HSE06": {"on_each_member's_sign": {"agree": 3, "disagree": 0}, "on_each_pair's_order": {"agree": 2, "disagree": 0, "too_close_to_tell": 1}, "mean_difference": -0.493, "mean_absolute_difference_as_percent_of_the_mean_size": 38.3, "mean_absolute_difference_in_changes_between_members_as_percent_of_their_mean_size": 29.0}}}]}